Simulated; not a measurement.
{"material": "amorphous SiO₂/largely crystalline HfO₂ with an oxide layer of 50% Eu and 50% La", "family": "dipole layers between amorphous silica and largely crystalline hafnia", "design": {"dopant": "La", "codopant": "Eu", "share": 50}, "added_cations_1e14_per_cm2": {"Eu": 3.63, "La": 3.63}, "method": "Learned potentials made this structure. NEP89 quenched the two films, and PET-MAD relaxed them, and then, with every mass set to 25 u, melted the middle of the stack at 5000 K, held it at 3200 K for 4.5 ps, cooled it to 1400 K in 9 ps and then to 100 K, and relaxed it. r²SCAN in VASP at 420 eV (PAW, Γ point, dipole correction) then relaxed it for up to 12 steps, towards 0.12 eV/Å. Atoms tagged 0 stayed where the potentials put them, and those tagged 2 moved as one body. A threshold shift is the vacuum step of a blank, which is the same stack with a layer of HfO₂, less this stack's. The learned potential is poor for open 4f shells, so it melted Y in place of Eu, and only the DFT relaxation tells the two apart. There Eu is trivalent, with its 4f electrons held in the core, so their levels are left out of the gap. Our DFT code has no PAW file of Eu, Gd or Yb with 4f in the core, so VASP calculated these cells. The undoped ones are our DFT code's.", "check_against_measurements": "This method missed its check: for six elements, differences between mean shifts were 0.32 V off, where 0.25 was allowed and predicting no change gives 0.44. That supports a large change's direction, and not its size. The other quantities are unchecked. No measured shift was compared for Eu.", "limits": "There is no silicon channel, gate metal or fixed charge, and the layer was put at the interface by hand. The potentials have no explicit long-range electrostatics. PET-MAD's energies favour large dipoles more than r²SCAN's do, so it probably exaggerates differences between layers. The slab's free faces can set its gap. The melt's height is fixed by an assumed volume for each oxide, which the added thickness mostly repeats.", "note": "This is one small glass. Its step scatters from glass to glass by 0.6 to 1.2 V, depending on the layer, so only the mean of many is a prediction. A state's shares are of its weight inside VASP's PAW spheres, and another division would give other shares.", "zero_of_the_shifts": "The blank only adds HfO₂ to HfO₂, which should shift nothing, yet its vacuum step lies 0.26 ± 0.05 V from that of the stack with no layer, for an unknown cause. So the zero of these shifts is unsure by about that much, and those from the blank were mostly more negative than the measured ones.", "threshold_shift_of_all_cells_V": {"mean": -0.536, "standard_error": 0.068, "cells": 127, "mean_from_the_stack_with_no_layer": -0.275}, "r2SCAN": {"vacuum_step_hafnia_less_silica_eV": -0.254, "slab_gap_eV": 3.916, "highest_filled_state_shares": {"Si": 0.0, "O": 0.86, "Hf": 0.03, "La": 0.1, "Eu": 0.01}, "lowest_empty_state_shares": {"Si": 0.34, "O": 0.51, "Hf": 0.01, "La": 0.02, "Eu": 0.12}, "threshold_shift_V": -1.351, "largest_force_left_eV_per_angstrom": 0.413, "dopants": {"Eu": {"effective_coordination_number": 4.53, "oxygen_bond_angstrom": 2.235, "share_of_its_oxygens_on_Si": 0.79, "share_of_its_oxygens_on_Hf": 0.14}, "La": {"effective_coordination_number": 4.46, "oxygen_bond_angstrom": 2.395, "share_of_its_oxygens_on_Si": 0.31, "share_of_its_oxygens_on_Hf": 0.69}}, "Si_O_Si_bridges": 41, "oxygens_on_one_Si": 14, "O_O_bonds": 0}, "structure_from_the_learned_potentials": {"cell_angstrom": [10.5, 10.5, 30.0], "elements": "Si Si O O Si O O Si O Si Si Si O O O O Si Si O O O O Si O O O O O Si O Si O O O O O Si O Si O Si O O O O O O O O O Si O Si Si Si Si O Si O O O O O Si Si O O O O O O Si O Hf O Hf O O O O O O O O O Hf O Hf Hf O O O O O O Hf Hf O Hf Hf O O O O O O Hf Hf O Hf Hf Hf O O Hf O Hf O O Hf O Hf O O Hf Hf O Hf O O O O O O Hf O O O O Hf O Hf O O O La O La O La O O Eu La O O O O O O O Eu Eu Eu", "tags": "01100001000110100010110101011010010101101011100000010111000111101101010122212111112121121221121211112112222111212221222222221211222111221122111111111111111111111111", "positions_angstrom": [[4.136, 7.156, 6.594], [3.114, 1.102, 13.499], [8.566, 3.066, 11.46], [8.192, 3.64, 8.912], [0.783, 10.255, 6.246], [3.46, 0.611, 9.278], [5.888, 6.121, 8.812], [4.476, 6.316, 11.982], [10.328, 5.417, 8.191], [1.398, 2.364, 6.739], [1.23, 7.497, 6.165], [0.757, 0.676, 15.328], [7.256, 8.01, 11.653], [1.045, 3.868, 6.315], [3.816, 2.538, 10.796], [9.166, 0.664, 9.111], [3.33, 0.616, 7.67], [4.938, 7.411, 9.209], [5.938, 6.001, 12.641], [4.761, 0.127, 7.131], [5.843, 0.373, 17.329], [0.884, 2.327, 15.545], [5.347, 4.935, 7.79], [3.326, 0.405, 12.033], [4.253, 4.158, 8.7], [4.422, 1.294, 14.373], [7.31, 9.97, 7.347], [1.021, 7.304, 10.392], [7.453, 6.508, 12.172], [4.71, 5.647, 6.475], [10.228, 3.232, 11.624], [0.608, 2.029, 8.12], [0.932, 1.259, 5.61], [0.836, 10.079, 9.681], [3.703, 7.352, 8.153], [3.934, 5.016, 11.174], [5.804, 9.42, 7.415], [5.681, 0.57, 10.708], [1.163, 3.241, 14.168], [8.168, 1.87, 6.965], [0.237, 1.084, 9.429], [9.794, 10.191, 6.842], [7.743, 0.015, 12.948], [6.135, 3.638, 10.512], [3.408, 6.58, 13.131], [0.265, 6.257, 5.722], [1.03, 7.616, 7.794], [5.348, 8.243, 6.347], [2.071, 10.156, 7.264], [5.714, 8.797, 8.919], [7.937, 3.423, 7.339], [0.335, 1.998, 10.738], [8.584, 0.428, 7.589], [4.143, 0.952, 10.722], [4.54, 3.838, 10.282], [0.06, 8.761, 10.303], [6.418, 3.913, 7.162], [10.377, 4.962, 6.628], [2.784, 7.264, 5.737], [4.544, 7.434, 10.769], [9.778, 9.229, 11.582], [8.51, 6.54, 13.379], [10.317, 2.82, 13.236], [0.256, 6.779, 8.959], [7.688, 4.016, 10.419], [7.917, 5.526, 10.919], [2.973, 2.084, 7.041], [9.553, 7.906, 9.274], [0.846, 8.879, 5.395], [0.365, 4.651, 11.41], [8.918, 4.305, 6.384], [7.636, 3.234, 16.923], [3.547, 0.327, 24.541], [10.167, 7.325, 23.078], [6.033, 2.075, 22.778], [5.689, 7.29, 18.853], [6.031, 5.574, 22.785], [2.048, 7.022, 20.468], [4.64, 7.305, 20.913], [4.528, 8.995, 18.909], [0.962, 10.294, 16.679], [9.327, 8.186, 15.793], [0.782, 9.073, 22.785], [10.026, 5.571, 19.012], [0.78, 5.576, 22.791], [0.505, 7.428, 19.207], [4.701, 3.872, 20.962], [2.254, 2.076, 24.17], [1.001, 8.26, 15.913], [8.796, 3.824, 24.546], [8.756, 2.08, 22.582], [7.209, 5.878, 19.272], [10.002, 0.379, 20.891], [3.509, 2.082, 22.586], [7.467, 3.747, 20.71], [10.167, 3.825, 23.075], [3.334, 2.068, 20.296], [2.292, 3.868, 19.979], [8.764, 5.373, 20.522], [8.859, 2.173, 20.279], [6.032, 9.074, 22.782], [9.872, 9.14, 18.915], [9.981, 3.785, 20.983], [3.508, 9.073, 22.589], [3.545, 3.824, 24.544], [8.754, 5.574, 22.589], [2.253, 5.574, 24.174], [3.251, 9.016, 20.452], [1.886, 8.956, 18.918], [8.66, 9.326, 20.485], [2.253, 9.073, 24.173], [0.922, 0.303, 18.965], [8.796, 0.327, 24.536], [8.794, 7.325, 24.548], [7.502, 9.073, 24.17], [9.613, 7.373, 20.883], [10.17, 0.325, 23.069], [6.354, 3.824, 24.596], [3.504, 5.574, 22.588], [7.504, 2.076, 24.166], [3.544, 7.324, 24.543], [4.92, 0.325, 23.071], [6.357, 0.327, 24.596], [1.104, 3.823, 24.602], [3.367, 5.484, 20.528], [7.502, 5.573, 24.173], [0.559, 6.882, 17.278], [6.052, 3.948, 19.287], [1.107, 0.326, 24.596], [1.104, 7.327, 24.605], [6.354, 7.325, 24.598], [10.232, 1.947, 18.776], [4.627, 0.232, 20.886], [1.238, 4.801, 14.394], [4.916, 3.824, 23.07], [8.756, 9.071, 22.587], [4.56, 5.53, 18.896], [3.074, 4.073, 16.683], [0.782, 2.077, 22.782], [4.917, 7.323, 23.072], [5.018, 2.145, 19.124], [5.887, 0.068, 19.193], [7.539, 0.574, 20.293], [2.422, 1.642, 18.425], [2.827, 7.562, 16.008], [4.579, 1.993, 16.542], [0.684, 7.932, 13.954], [4.111, 5.896, 15.793], [6.174, 4.026, 17.132], [1.088, 3.768, 17.805], [2.151, 0.363, 20.602], [7.335, 2.208, 15.717], [9.061, 8.736, 13.688], [8.466, 6.47, 16.846], [1.971, 0.235, 14.329], [2.406, 2.601, 13.366], [8.901, 4.185, 16.588], [7.048, 8.714, 19.457], [7.712, 2.709, 18.493], [6.064, 7.036, 16.956], [9.841, 0.334, 14.658], [7.458, 9.942, 10.938], [8.347, 1.719, 13.921], [1.25, 6.249, 12.746]]}, "structure_after_r2SCAN": {"cell_angstrom": [10.5, 10.5, 30.0], "elements": "Si Si O O Si O O Si O Si Si Si O O O O Si Si O O O O Si O O O O O Si O Si O O O O O Si O Si O Si O O O O O O O O O Si O Si Si Si Si O Si O O O O O Si Si O O O O O O Si O Hf O Hf O O O O O O O O O Hf O Hf Hf O O O O O O Hf Hf O Hf Hf O O O O O O Hf Hf O Hf Hf Hf O O Hf O Hf O O Hf O Hf O O Hf Hf O Hf O O O O O O Hf O O O O Hf O Hf O O O La O La O La O O Eu La O O O O O O O Eu Eu Eu", "tags": "01100001000110100010110101011010010101101011100000010111000111101101010122212111112121121221121211112112222111212221222222221211222111221122111111111111111111111111", "positions_angstrom": [[4.136, 7.156, 6.594], [3.103, 1.019, 13.402], [8.58, 3.06, 11.426], [8.192, 3.64, 8.912], [0.783, 10.255, 6.246], [3.46, 0.611, 9.278], [5.888, 6.121, 8.812], [4.51, 6.3, 11.972], [10.328, 5.417, 8.191], [1.398, 2.364, 6.739], [1.23, 7.497, 6.165], [0.744, 0.633, 15.234], [7.344, 7.969, 11.784], [1.045, 3.868, 6.315], [3.849, 2.521, 10.808], [9.166, 0.664, 9.111], [3.33, 0.616, 7.67], [4.938, 7.411, 9.209], [5.955, 5.919, 12.604], [4.761, 0.127, 7.131], [5.834, 0.18, 17.162], [0.931, 2.276, 15.448], [5.347, 4.935, 7.79], [3.293, 0.317, 11.939], [4.253, 4.158, 8.7], [4.434, 1.185, 14.23], [7.31, 9.97, 7.347], [1.064, 7.311, 10.357], [7.482, 6.441, 12.238], [4.71, 5.647, 6.475], [10.248, 3.245, 11.566], [0.608, 2.029, 8.12], [0.932, 1.259, 5.61], [0.85, 10.074, 9.633], [3.703, 7.352, 8.153], [3.915, 5.023, 11.154], [5.804, 9.42, 7.415], [5.692, 0.564, 10.636], [1.212, 3.199, 14.088], [8.168, 1.87, 6.965], [0.245, 1.075, 9.42], [9.794, 10.191, 6.842], [7.756, 0.05, 12.834], [6.142, 3.671, 10.51], [3.465, 6.596, 13.122], [0.265, 6.257, 5.722], [1.03, 7.616, 7.794], [5.348, 8.243, 6.347], [2.071, 10.156, 7.264], [5.714, 8.797, 8.919], [7.937, 3.423, 7.339], [0.349, 1.981, 10.724], [8.584, 0.428, 7.589], [4.157, 0.931, 10.704], [4.542, 3.833, 10.285], [0.108, 8.763, 10.302], [6.418, 3.913, 7.162], [10.377, 4.962, 6.628], [2.784, 7.264, 5.737], [4.579, 7.432, 10.771], [9.864, 9.219, 11.598], [8.464, 6.404, 13.505], [10.349, 2.856, 13.169], [0.256, 6.779, 8.959], [7.7, 4.028, 10.416], [7.956, 5.526, 10.936], [2.973, 2.084, 7.041], [9.563, 7.913, 9.287], [0.846, 8.879, 5.395], [0.371, 4.655, 11.27], [8.918, 4.305, 6.384], [7.595, 3.128, 16.755], [3.528, 0.177, 24.323], [10.148, 7.174, 22.86], [6.014, 1.925, 22.56], [5.71, 7.15, 18.713], [6.011, 5.424, 22.567], [2.059, 6.875, 20.242], [4.641, 7.148, 20.72], [4.529, 8.835, 18.74], [0.964, 10.219, 16.56], [9.395, 8.133, 15.806], [0.762, 8.923, 22.567], [9.945, 5.462, 18.78], [0.76, 5.426, 22.573], [0.502, 7.276, 19.03], [4.707, 3.747, 20.759], [2.235, 1.926, 23.952], [1.08, 8.169, 15.873], [8.776, 3.674, 24.328], [8.737, 1.93, 22.364], [7.167, 5.731, 19.153], [10.007, 0.23, 20.69], [3.49, 1.932, 22.368], [7.463, 3.589, 20.53], [10.147, 3.675, 22.857], [3.353, 1.909, 20.111], [2.312, 3.719, 19.816], [8.746, 5.224, 20.33], [8.852, 2.034, 20.083], [6.012, 8.924, 22.564], [9.887, 8.98, 18.733], [9.971, 3.65, 20.767], [3.488, 8.923, 22.371], [3.526, 3.674, 24.326], [8.734, 5.424, 22.371], [2.234, 5.424, 23.956], [3.242, 8.867, 20.248], [1.869, 8.824, 18.72], [8.672, 9.181, 20.28], [2.233, 8.923, 23.955], [0.912, 0.172, 18.84], [8.776, 0.177, 24.318], [8.775, 7.175, 24.33], [7.483, 8.923, 23.952], [9.627, 7.215, 20.69], [10.151, 0.175, 22.851], [6.335, 3.673, 24.377], [3.485, 5.424, 22.37], [7.484, 1.926, 23.948], [3.525, 7.174, 24.325], [4.9, 0.175, 22.853], [6.337, 0.177, 24.378], [1.085, 3.673, 24.384], [3.376, 5.341, 20.327], [7.482, 5.423, 23.955], [0.694, 6.684, 17.126], [6.049, 3.819, 19.122], [1.088, 0.176, 24.378], [1.085, 7.177, 24.387], [6.334, 7.175, 24.38], [10.241, 1.806, 18.607], [4.626, 0.082, 20.688], [1.316, 4.756, 14.318], [4.897, 3.674, 22.852], [8.737, 8.921, 22.369], [4.547, 5.413, 18.688], [3.096, 3.941, 16.54], [0.763, 1.926, 22.564], [4.897, 7.172, 22.854], [5.039, 1.994, 18.953], [5.892, -0.098, 19.013], [7.573, 0.426, 20.042], [2.426, 1.501, 18.281], [2.908, 7.544, 15.871], [4.59, 1.853, 16.411], [0.687, 7.922, 13.926], [4.181, 5.815, 15.771], [6.159, 3.949, 16.99], [1.118, 3.647, 17.703], [2.166, 0.206, 20.427], [7.19, 2.063, 15.623], [8.996, 8.735, 13.707], [8.488, 6.321, 16.64], [1.94, 0.176, 14.221], [2.414, 2.524, 13.253], [8.864, 4.009, 16.29], [7.053, 8.564, 19.301], [7.726, 2.622, 18.315], [6.122, 6.913, 16.82], [9.805, 0.357, 14.593], [7.485, 9.889, 10.862], [8.303, 1.799, 13.819], [1.296, 6.256, 12.696]]}, "run_times": ["melt and quench of 2 cells with the learned potential PET-MAD, 64 runs (164 atoms): 2,066 to 4,894 s each on 4 vCPUs (AMD EPYC, Intel Xeon).", "r²SCAN relaxation in VASP, 127 runs (164 atoms): 2,316 to 6,812 s each on 16 vCPUs (AMD EPYC, Intel Xeon).", "HSE06 single point in VASP, 4 runs (164 atoms): 1,960 to 2,099 s each on 16 vCPUs (AMD EPYC)."]}